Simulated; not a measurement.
{"formula": "MgZn7Se8", "space_group": "F-43m", "property": "point defect", "of": {"defect": "Cr on Mg's site"}, "method": {"name": "HSE06 supercell at one k-point, with the atoms relaxed from where r²SCAN left them after a search in PBEsol, and corrected for its size, with r²SCAN's changes of energy in a larger supercell of 128 atoms", "program": "VASP 6.6.1, with our DFT code for the band gap and the permittivities, and pydefect 0.10.1 for the correction", "known_error": "Twelve levels of V to Ni in five semiconductors, none an oxide or halide, lay 0.2 eV too near the valence band on average and up to 0.75; those tests had no larger supercell and no relaxation in the hybrid. This method failed a later check on 3d metals on a host atom's site, though it would have passed without the cases in Ge. It missed 10 of 29 measured levels, and we allowed at most a fifth. With each missed one put at a band edge, it was off by 22% of the gap on average, and a guess of mid-gap by 22%. That leaves out 16 more, which it hadn't settled or hadn't been run for. Of the 14 in hosts other than Ge it missed 1, and was off by 9%, against that guess's 22%."}, "notes": ["VASP then relaxed the perfect cell and eight of the defect's structures in HSE06, on the same lattice. The perfect cell's atoms hardly moved. The valence-band top is the perfect cell's highest level, moved by r²SCAN's step from its k-point to the true top, and the gap of 2.5 eV is HSE06's by our DFT code.", "Where Cr has a partly filled d or f shell, its levels are less sure, since its starting structures and spins come from semilocal functionals, and a hybrid too can misplace such a shell.", "Only the nearest neighbours are listed, so longer bonds may be left out.", "The remaining notes are on the crystal's structure and ground state.", "The gap in r²SCAN is typically 20 to 30% too narrow, by our tests."], "caution": "Some of these results are doubtful; see the notes after them.", "structure": {"cell": {"a": 11.402}, "sites": [["Mg", "4a", 0, 0, 0], ["Zn", "4b", 0.5, 0.5, 0.5], ["Zn", "24g", 0, 0.25, 0.25], ["Se", "16e", 0.128, 0.128, 0.128], ["Se", "16e", 0.6251, 0.6251, 0.6251]], "relaxed_in": "r²SCAN", "starting_structure": "an ordered model of a disordered alloy, made by putting other elements into a structure from the Materials Project or the Crystallography Open Database and relaxing it with the learned potential PET-OMat"}, "values": {"host_band_gap_eV": 2.49, "stable_charges": [1, 0, -1], "transition_levels": [{"charges": "+1/0", "above_valence_band_eV": 0.57, "below_conduction_band_eV": 1.92}, {"charges": "0/-1", "above_valence_band_eV": 2.3, "below_conduction_band_eV": 0.19}], "capture_of_a_carrier": {"charge_before": 1, "captures": "electron", "zero_phonon_line_eV": 1.92, "relaxation_energy_eV": 0.33, "mean_phonon_energy_meV": 25, "huang_rhys_factor": 13.1, "classical_barrier_to_nonradiative_capture_eV": 1.9, "emission_peak_if_radiative_eV": 1.59, "emission_width_at_300_K_eV": 0.32}}, "ground_state": {"method": "r²SCAN", "program": "our DFT code", "energy_above_hull_meV_per_atom": 9, "magnetic_order": "none"}, "notes_on_the_results": {"notes": ["Charges from +4 to −2 were calculated, in a supercell of 64 atoms whose images lie 11.4 Å apart. There, at one mean-value k-point, away from Γ, VASP relaxed 36 defect structures with PBEsol, and then, with r²SCAN, the best at each charge that the defect held. A relaxation stops, often at its first step in the second functional, once it is predicted to gain under 4 meV more in the first or 8 meV in the second, and that gain is counted. One that runs out of steps may have up to 50 meV left. The size correction (after Kumagai and Oba) uses a static permittivity of 9.1.", "With r²SCAN, VASP also relaxed the states that are stable or nearly so in a larger supercell, of 128 atoms whose images lie 16.1 Å apart, and corrected them likewise. That changed their energies by +0.12 eV at +2, +0.09 eV at +1, +0.01 eV at 0 and +0.02 eV at −1. HSE06 wasn't run in that cell, and its energies at those charges are given the same changes.", "As the Fermi level rises through the gap, the defect's charge goes from +1 to 0, then −1. (+1/0) lies 0.57 eV above the valence-band top and 1.92 eV below the conduction-band bottom. (0/−1) lies 2.30 eV above the valence-band top and 0.19 eV below the conduction-band bottom.", "Counting from the valence-band top, the study from r²SCAN's energies, in the same gap, has (+2/+1) at 0.17 eV; (+1/0) at 0.94 eV; (0/−1) at 2.18 eV.", "At a charge of +1, with three unpaired electrons and 88% of the atoms' spin on one Cr, it has 4 Se at 2.42 to 2.46 Å, where Mg had 4 Se at 2.53 Å. At a charge of 0, with four unpaired electrons and 96% of the atoms' spin on one Cr, it has 4 Se at 2.49 to 2.53 Å, where Mg had 4 Se at 2.53 Å. At a charge of −1, with five unpaired electrons and 95% of the atoms' spin on one Cr, it has 4 Se at 2.54 Å, where Mg had 4 Se at 2.53 Å.", "In HSE06 some of the charge is in a band at a charge of −2, so that state is left out.", "The defect's own relaxation in HSE06 gained 0.09 eV at +4, 0.03 eV at +2, 0.03 eV at +1, 0.02 eV at 0 and 0.01 eV at −1.", "At a charge of +1 the defect can capture an electron from the conduction-band bottom, which frees 1.92 eV. The atoms then move, by 2.3 amu^½ Å in mass-weighted distance, and give 0.33 eV to phonons, so the emission peaks at 1.59 eV. Of that relaxation, 0.08 eV is the correction for the cell's size, mostly for the ions' polarisation beyond it. The motion and its forces are only those within the cell. By the forces that set off that motion, the phonons' mean energy is 25 meV, and so the Huang–Rhys factor is 13. That makes the band 0.22 eV wide at half its height in the cold, and 0.32 eV at 300 K. The two states' parabolas cross 1.9 eV up, which is the classical barrier to capture without light. Any error in HSE06's gap passes into these energies. Stiff modes rule the phonons' mean energy, so the Huang–Rhys factor is a lower bound. This isn't the light of a transition within Cr's own d or f shells, which wasn't calculated. In our one test, HSE06 put the emission of C in GaN 0.6 eV too low.", "HSE06 often makes so wide a gap too narrow, by a few tenths of an eV or, in the widest, by over 2 eV, so levels may lie further from one edge or both than is given, and one just inside the true gap may be missed.", "The functionals r²SCAN and HSE06 agree that this defect can turn positive (a donor level) or negative (an acceptor level), but not on its charges: in r²SCAN it is stable at a charge of +2, +1, 0 and −1; in HSE06 at +1, 0 and −1. A level counts here however deep it is, and needn't dope the crystal. The defect has no settled list of charges in DD-RSH-CAM. Of the levels that can be compared, (+1/0) differs most: r²SCAN and HSE06 put it 38% and 23% of the way up their gaps, and differ by 15% of the gap. Levels that aren't settled in DD-RSH-CAM are left out of this comparison, and the functionals may differ more on those. These results aren't independent: each hybrid starts from r²SCAN's structures and spins and tries no other charge, and r²SCAN takes HSE06's band edges.", "Across a series of dopants on Mg's site in this crystal, r²SCAN and HSE06 agree on the trend of the levels that both give as values. Among 6 dopants, 12 pairs of those levels have the same charges and lie at least 5% of the gap apart in some functional, and both put 12 of these pairs in the same order. That leaves out any level that one of them doesn't settle, on which they may agree less. On whether a dopant can turn positive, negative, both or neither anywhere in the gap, they agree for 6 of the 6 whose stable charges both give. DD-RSH-CAM has too few of those levels to be compared."]}, "run_times": {"this_property": ["Our DFT code, r²SCAN single point (16 atoms, 3×3×3 k-mesh): 11 s on 4 vCPUs (AMD EPYC).", "Our DFT code, HSE06 single point with band energies (16 atoms, 3×3×3 k-mesh, bands at 1 k-point): 47 s on 16 vCPUs (AMD EPYC).", "Our DFT code, r²SCAN single point with band energies (16 atoms, 4×4×4 k-mesh, bands at 4 k-points): 15 s on 4 vCPUs (AMD EPYC).", "Our DFT code, r²SCAN DFPT Γ-point phonons, permittivity and Born charges with their ground state (16 atoms, 4×4×4 k-mesh, further k-points of its own for the field's response): 81 s on 16 vCPUs (AMD EPYC).", "pydefect, finite-size charge corrections, 48 runs: 1 to 3 s each on 4 vCPUs, summing to 1.9 min.", "Its runs, timed or not, include those on the perfect crystal, and the semilocal search for the defect's structures."]}}